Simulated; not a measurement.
{"material": "amorphous SiO₂/largely crystalline HfO₂ with an oxide layer of 75% Nb and 25% Ga", "family": "dipole layers between amorphous silica and largely crystalline hafnia", "design": {"dopant": "Ga", "codopant": "Nb", "share": 75}, "added_cations_1e14_per_cm2": {"Ga": 1.81, "Nb": 5.44}, "method": "Learned potentials made this structure. NEP89 quenched the two films, and PET-MAD relaxed them, and then, with every mass set to 25 u, melted the middle of the stack at 5000 K, held it at 3200 K for 4.5 ps, cooled it to 1400 K in 9 ps and then to 100 K, and relaxed it. r²SCAN at 500 eV (PAW, Γ point, dipole correction) then relaxed it for up to 12 steps, towards 0.12 eV/Å. Atoms tagged 0 stayed where the potentials put them, and those tagged 2 moved as one body. The undoped stacks' and crystalline oxides' values were calculated beforehand in the DFT code, with the same PAW files. A threshold shift is the vacuum step of a blank, which is the same stack with a layer of HfO₂, less this stack's.", "check_against_measurements": "This method missed its check: for six elements, differences between mean shifts were 0.32 V off, where 0.25 was allowed and predicting no change gives 0.44. That supports a large change's direction, and not its size. The other quantities are unchecked. No measured shift was compared for Ga. No measured shift was compared for Nb.", "limits": "There is no silicon channel, gate metal or fixed charge, and the layer was put at the interface by hand. The potentials have no explicit long-range electrostatics. PET-MAD's energies favour large dipoles more than r²SCAN's do, so it probably exaggerates differences between layers. The slab's free faces can set its gap. The melt's height is fixed by an assumed volume for each oxide, which the added thickness mostly repeats.", "note": "This is one small glass. Its step scatters from glass to glass by 0.6 to 1.2 V, depending on the layer, so only the mean of many is a prediction. A state's shares are as the DFT code divides it among the atoms, and another division would give other shares.", "zero_of_the_shifts": "The blank only adds HfO₂ to HfO₂, which should shift nothing, yet its vacuum step lies 0.26 ± 0.05 V from that of the stack with no layer, for an unknown cause. So the zero of these shifts is unsure by about that much, and those from the blank were mostly more negative than the measured ones. This layer's mean shift is negative from the blank and positive from the stack with no layer, so the calculation doesn't show which way it moves a threshold.", "threshold_shift_of_all_cells_V": {"mean": -0.053, "standard_error": 0.064, "cells": 125, "mean_from_the_stack_with_no_layer": 0.201}, "r2SCAN": {"vacuum_step_hafnia_less_silica_eV": -1.87, "slab_gap_eV": 3.711, "highest_filled_state_shares": {"O": 0.96, "Si": 0.02, "Hf": 0.0, "Ga": 0.01, "Nb": 0.01}, "lowest_empty_state_shares": {"O": 0.31, "Si": 0.01, "Hf": 0.05, "Ga": 0.0, "Nb": 0.63}, "threshold_shift_V": 0.029, "largest_force_left_eV_per_angstrom": 0.162, "dopants": {"Ga": {"effective_coordination_number": 3.47, "oxygen_bond_angstrom": 1.798, "share_of_its_oxygens_on_Si": 0.57, "share_of_its_oxygens_on_Hf": 0.0}, "Nb": {"effective_coordination_number": 4.64, "oxygen_bond_angstrom": 1.927, "share_of_its_oxygens_on_Si": 0.26, "share_of_its_oxygens_on_Hf": 0.48}}, "Si_O_Si_bridges": 43, "oxygens_on_one_Si": 10, "O_O_bonds": 0}, "structure_from_the_learned_potentials": {"cell_angstrom": [10.5, 10.5, 30.0], "elements": "O Si O Si O O Si Si O Si O Si O O O O Si O O O O Si Si O O O Si O O O O O Si O O O O Si O O O O Si O O Si Si Si O O O Si O O Si O O O O O O Si Si O O O O O Si Si Si Si O Hf O O Hf O O O Hf Hf O O O Hf O Hf O Hf O O Hf O O O O Hf O O O O O Hf Hf O O Hf Hf O O Hf Hf O Hf O O Hf O O O O O O O O Hf O Hf O Hf O O O O O O Hf O O O Hf Hf Hf Ga O O O Nb O O O Nb O O Nb Nb O Nb O O O O O O O O Nb Ga O", "tags": "00111000011111000101011110011001010101110110101111110011011000000000001111222222211212111121222212111111212122222222212111122221112212121111211111111111111111111111111111", "positions_angstrom": [[10.264, 2.8, 5.625], [2.263, 7.018, 7.17], [0.406, 6.258, 16.511], [8.576, 3.007, 11.514], [3.595, 7.105, 11.263], [3.798, 2.827, 8.415], [10.419, 5.594, 7.665], [8.931, 3.667, 6.134], [3.517, 6.931, 6.167], [3.575, 7.488, 12.847], [5.387, 1.636, 10.055], [3.839, 2.143, 9.891], [7.315, 5.73, 12.67], [5.417, 9.872, 11.16], [2.628, 7.058, 8.75], [5.298, 7.05, 7.991], [6.586, 6.3, 8.583], [8.194, 1.843, 12.537], [7.691, 7.498, 8.648], [8.672, 6.011, 10.493], [1.378, 5.684, 6.987], [9.09, 10.027, 11.106], [4.913, 10.263, 12.664], [9.308, 2.493, 10.17], [0.06, 0.245, 10.907], [4.754, 1.205, 6.473], [3.985, 2.627, 6.81], [7.769, 0.138, 10.291], [1.716, 2.216, 12.83], [5.816, 10.239, 8.444], [1.142, 0.468, 6.256], [6.261, 10.372, 13.598], [9.658, 3.0, 8.696], [4.166, 1.195, 12.803], [2.437, 2.69, 6.262], [3.679, 3.769, 13.683], [10.167, 6.987, 8.442], [7.279, 5.38, 11.088], [3.565, 3.145, 11.133], [7.256, 3.769, 10.966], [7.506, 3.908, 5.348], [2.116, 9.028, 10.708], [6.153, 0.204, 9.967], [3.308, 9.922, 7.566], [9.737, 6.467, 13.527], [5.055, 7.336, 6.403], [1.464, 10.394, 10.137], [9.029, 7.288, 9.553], [6.138, 5.889, 10.09], [9.41, 4.103, 12.389], [9.324, 8.541, 10.497], [4.15, 5.107, 14.491], [1.452, 8.335, 6.662], [1.031, 9.946, 8.662], [2.338, 7.456, 10.3], [2.649, 1.012, 10.058], [5.306, 8.948, 6.18], [1.028, 6.639, 10.842], [4.502, 6.369, 13.54], [5.923, 6.235, 5.538], [10.247, 4.506, 8.848], [1.723, 9.815, 7.24], [6.281, 4.722, 6.109], [6.855, 5.044, 7.598], [4.933, 3.802, 6.181], [8.547, 2.899, 7.517], [9.44, 5.187, 6.444], [0.447, 2.175, 8.11], [0.943, 2.064, 6.541], [4.836, 10.209, 7.138], [3.274, 2.578, 12.646], [8.715, 5.233, 13.366], [2.507, 4.769, 19.075], [0.684, 9.029, 19.119], [0.694, 6.38, 24.589], [0.689, 8.822, 24.65], [9.444, 2.434, 24.227], [2.44, 6.43, 22.63], [4.19, 6.379, 24.587], [2.441, 1.182, 22.646], [2.44, 7.676, 24.219], [4.417, 3.871, 19.162], [9.563, 5.403, 19.04], [9.44, 9.154, 22.837], [9.85, 1.47, 15.008], [5.943, 2.434, 24.228], [4.19, 10.468, 21.036], [5.786, 1.216, 20.58], [8.82, 9.93, 12.717], [2.436, 6.454, 20.41], [5.938, 6.434, 22.629], [5.404, 3.275, 17.373], [0.693, 5.017, 23.112], [2.441, 3.9, 22.831], [7.692, 8.822, 24.652], [0.692, 3.579, 24.646], [7.707, 0.235, 21.013], [9.441, 7.678, 24.22], [9.136, 3.016, 19.844], [0.568, 0.124, 17.48], [9.35, 8.157, 18.973], [4.062, 7.715, 20.221], [5.994, 10.456, 19.031], [9.454, 6.735, 20.552], [4.191, 10.269, 23.128], [0.646, 10.394, 20.802], [9.444, 6.43, 22.633], [0.568, 3.975, 19.329], [7.692, 10.27, 23.13], [5.943, 3.905, 22.833], [7.693, 1.137, 24.605], [2.442, 2.432, 24.228], [0.691, 10.269, 23.129], [9.445, 3.9, 22.828], [7.695, 5.016, 23.109], [0.695, 1.135, 24.605], [4.189, 8.82, 24.648], [9.579, 1.264, 20.55], [4.193, 1.134, 24.604], [6.383, 2.916, 19.806], [4.22, 5.254, 20.952], [4.018, 7.526, 17.327], [2.768, 1.932, 18.415], [5.942, 9.158, 22.84], [7.695, 3.579, 24.643], [5.942, 1.186, 22.646], [5.941, 7.676, 24.219], [3.072, 5.612, 15.594], [7.67, 9.252, 19.46], [2.19, 1.57, 15.563], [4.191, 5.016, 23.111], [2.44, 9.155, 22.837], [7.699, 5.353, 20.906], [9.442, 1.181, 22.647], [0.756, 7.769, 20.753], [7.69, 6.382, 24.583], [8.09, 2.198, 17.254], [2.545, 1.072, 20.371], [0.691, 5.238, 20.989], [9.055, 0.247, 18.849], [4.191, 3.577, 24.644], [7.722, 4.276, 19.119], [4.494, 9.003, 18.576], [5.885, 6.678, 20.485], [0.68, 6.772, 12.582], [7.689, 7.898, 20.938], [0.925, 2.355, 20.463], [0.527, 4.055, 14.865], [9.276, 0.913, 16.809], [0.09, 3.411, 17.427], [7.968, 4.685, 17.133], [1.963, 8.818, 16.147], [6.708, 3.565, 16.078], [5.593, 4.718, 15.135], [6.258, 7.958, 18.85], [2.494, 0.592, 17.064], [2.332, 7.144, 16.615], [4.076, 8.994, 13.177], [7.905, 0.622, 13.994], [8.207, 10.251, 15.844], [8.422, 4.613, 14.827], [6.964, 2.127, 14.882], [2.583, 9.922, 19.04], [4.139, 10.29, 16.986], [2.082, 7.357, 13.495], [4.057, 2.45, 20.556], [1.726, 7.347, 18.551], [9.978, 4.731, 16.204], [0.928, 2.318, 14.434], [5.872, 5.315, 19.009]]}, "structure_after_r2SCAN": {"cell_angstrom": [10.5, 10.5, 30.0], "elements": "O Si O Si O O Si Si O Si O Si O O O O Si O O O O Si Si O O O Si O O O O O Si O O O O Si O O O O Si O O Si Si Si O O O Si O O Si O O O O O O Si Si O O O O O Si Si Si Si O Hf O O Hf O O O Hf Hf O O O Hf O Hf O Hf O O Hf O O O O Hf O O O O O Hf Hf O O Hf Hf O O Hf Hf O Hf O O Hf O O O O O O O O Hf O Hf O Hf O O O O O O Hf O O O Hf Hf Hf Ga O O O Nb O O O Nb O O Nb Nb O Nb O O O O O O O O Nb Ga O", "tags": "00111000011111000101011110011001010101110110101111110011011000000000001111222222211212111121222212111111212122222222212111122221112212121111211111111111111111111111111111", "positions_angstrom": [[10.264, 2.8, 5.625], [2.263, 7.018, 7.17], [0.472, 5.953, 16.407], [8.667, 2.985, 11.556], [3.64, 7.069, 11.256], [3.798, 2.827, 8.415], [10.419, 5.594, 7.665], [8.931, 3.667, 6.134], [3.517, 6.931, 6.167], [3.708, 7.358, 12.85], [5.423, 1.6, 10.064], [3.88, 2.107, 9.87], [7.431, 5.738, 12.698], [5.53, 9.764, 11.123], [2.628, 7.058, 8.75], [5.298, 7.05, 7.991], [6.586, 6.3, 8.583], [8.402, 1.768, 12.55], [7.691, 7.498, 8.648], [8.712, 6.027, 10.5], [1.378, 5.684, 6.987], [9.149, 10.032, 11.049], [5.081, 10.115, 12.651], [9.324, 2.493, 10.166], [0.114, 0.262, 10.899], [4.754, 1.205, 6.473], [3.985, 2.627, 6.81], [7.822, 0.149, 10.262], [1.818, 2.061, 12.823], [5.816, 10.239, 8.444], [1.142, 0.468, 6.256], [6.421, 10.284, 13.566], [9.658, 3.0, 8.696], [4.24, 0.992, 12.741], [2.437, 2.69, 6.262], [3.9, 3.486, 13.68], [10.167, 6.987, 8.442], [7.344, 5.369, 11.115], [3.612, 3.063, 11.144], [7.318, 3.751, 11.068], [7.506, 3.908, 5.348], [2.155, 9.016, 10.712], [6.202, 0.178, 9.956], [3.308, 9.922, 7.566], [9.863, 6.473, 13.541], [5.055, 7.336, 6.403], [1.503, 10.381, 10.126], [9.032, 7.292, 9.539], [6.194, 5.859, 10.103], [9.522, 4.113, 12.375], [9.385, 8.563, 10.423], [4.274, 4.869, 14.412], [1.452, 8.335, 6.662], [1.031, 9.946, 8.662], [2.38, 7.447, 10.304], [2.7, 0.972, 10.024], [5.306, 8.948, 6.18], [1.094, 6.623, 10.883], [4.565, 6.135, 13.454], [5.923, 6.235, 5.538], [10.247, 4.506, 8.848], [1.723, 9.815, 7.24], [6.281, 4.722, 6.109], [6.855, 5.044, 7.598], [4.933, 3.802, 6.181], [8.547, 2.899, 7.517], [9.44, 5.187, 6.444], [0.447, 2.175, 8.11], [0.943, 2.064, 6.541], [4.836, 10.209, 7.138], [3.377, 2.383, 12.612], [8.845, 5.239, 13.366], [2.717, 4.112, 18.927], [0.983, 8.381, 18.805], [0.926, 5.671, 24.391], [0.921, 8.113, 24.453], [9.676, 1.725, 24.03], [2.672, 5.72, 22.433], [4.422, 5.67, 24.39], [2.673, 0.473, 22.449], [2.672, 6.966, 24.022], [4.605, 3.194, 19.051], [9.867, 4.745, 18.757], [9.672, 8.445, 22.64], [9.941, 1.243, 14.93], [6.175, 1.725, 24.03], [4.437, 9.764, 20.842], [6.016, 0.529, 20.4], [8.922, 9.816, 12.66], [2.67, 5.765, 20.238], [6.17, 5.724, 22.432], [5.382, 2.766, 17.176], [0.925, 4.308, 22.914], [2.673, 3.191, 22.633], [7.924, 8.113, 24.455], [0.924, 2.87, 24.449], [7.918, -0.508, 20.838], [9.673, 6.969, 24.023], [9.404, 2.375, 19.776], [0.642, -0.05, 17.657], [9.614, 7.594, 18.768], [4.278, 7.027, 19.958], [6.186, 9.825, 18.811], [9.71, 6.066, 20.321], [4.423, 9.56, 22.931], [0.83, 9.695, 20.582], [9.676, 5.721, 22.436], [0.833, 3.226, 19.154], [7.924, 9.561, 22.933], [6.175, 3.196, 22.636], [7.925, 0.428, 24.408], [2.674, 1.723, 24.031], [0.923, 9.56, 22.931], [9.677, 3.191, 22.631], [7.927, 4.307, 22.912], [0.927, 0.426, 24.407], [4.421, 8.111, 24.451], [9.795, 0.557, 20.358], [4.425, 0.425, 24.406], [6.565, 2.253, 19.649], [4.442, 4.582, 20.785], [4.15, 7.193, 16.905], [2.876, 1.434, 18.354], [6.174, 8.449, 22.643], [7.927, 2.87, 24.445], [6.174, 0.477, 22.449], [6.173, 6.967, 24.022], [3.071, 5.259, 15.437], [7.873, 8.589, 19.204], [2.25, 1.113, 15.486], [4.423, 4.307, 22.914], [2.672, 8.446, 22.64], [7.976, 4.653, 20.712], [9.674, 0.472, 22.45], [1.012, 7.089, 20.476], [7.922, 5.673, 24.386], [8.083, 1.928, 17.358], [2.749, 0.428, 20.25], [0.893, 4.545, 20.784], [8.987, -0.234, 18.636], [4.423, 2.868, 24.447], [7.961, 3.538, 18.96], [4.693, 8.456, 18.389], [6.114, 6.02, 20.265], [0.81, 6.763, 12.621], [7.921, 7.192, 20.668], [1.133, 1.681, 20.395], [0.643, 3.767, 14.931], [9.445, 0.789, 16.871], [0.086, 2.743, 17.264], [8.031, 4.336, 17.069], [1.784, 8.549, 16.566], [6.721, 3.323, 16.019], [5.687, 4.622, 15.169], [6.429, 7.325, 18.617], [2.59, 0.107, 16.958], [2.412, 6.761, 16.456], [4.301, 8.815, 13.206], [8.121, 0.465, 13.984], [8.384, 10.144, 15.792], [8.6, 4.574, 14.819], [7.115, 2.015, 14.81], [2.815, 9.34, 18.916], [4.251, 9.842, 16.863], [2.232, 7.284, 13.586], [4.29, 1.751, 20.436], [2.054, 6.633, 18.358], [10.03, 4.41, 16.23], [1.034, 2.049, 14.429], [6.094, 4.638, 18.86]]}, "run_times": ["melt and quench of 2 cells with the learned potential PET-MAD, 64 runs (170 atoms): 2,083 to 6,668 s each on 4 vCPUs (AMD EPYC, Intel Xeon).", "r²SCAN relaxation, 128 runs (170 atoms): 102 to 1,479 s each on 16 vCPUs (AMD EPYC, Intel Xeon).", "HSE06 single point, 4 runs (170 atoms): 487 to 857 s each on 16 vCPUs (AMD EPYC, Intel Xeon)."]}